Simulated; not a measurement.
{"formula": "Cs2CuHgF6", "space_group": "I4/mmm", "property": "effective masses", "method": {"name": "r²SCAN without spin–orbit coupling or phonons, as the bare bands' conductivity masses, averaged over each edge's carriers at 300 K", "program": "The DFT code and BoltzTraP2 26.3.1", "known_error": "We have no test on magnets or on bands as narrow as its holes', whose masses depend strongly on the functional, and whose real carriers often hop as small polarons."}, "notes": ["A carrier's mass is the harmonic mean over directions.", "The distance to the next band is the least at one k-point, among the states within 0.1 eV of the edge.", "A density-of-states mass is that of one band with both spins which would hold as many carriers.", "The moments are held in their order, which a real crystal may have lost at 300 K. Another order, even of nearly the same energy, can halve or double a heavy mass.", "Coordinates of k are in the reciprocal axes of the conventional cell.", "The remaining notes are on the crystal's structure and ground state.", "r²SCAN can choose the wrong magnetic order, or give one to a crystal that really has none."], "caution": "Some of these results are doubtful; see the notes after them.", "values": {"electron_mass_mₑ": 2.6, "electron_masses_by_direction_mₑ": {"in the ab plane": 2.3, "along c": 3.9}, "electron_density_of_states_mass_mₑ": 2.4, "effective_density_of_conduction_states_at_300_K_per_cm3": 9.1e+19, "conduction_bottom_at": "zone-boundary point k = (0.5, 0.5, 0.5)", "distance_to_the_next_conduction_band_of_its_spin_eV": 1.81, "distance_to_the_conduction_bottom_of_the_other_spin_eV": 0.66, "hole_mass_mₑ": 4.1, "hole_masses_by_direction_mₑ": {"in the ab plane": 4.8, "along c": 3.1}, "hole_density_of_states_mass_mₑ": 3.2, "effective_density_of_valence_states_at_300_K_per_cm3": 1.4e+20, "valence_top_at": "Γ", "distance_to_the_next_valence_band_of_its_spin_eV": 0.58, "distance_to_the_valence_top_of_the_other_spin_eV": 0.12}, "structure": {"cell": {"a": 6.235, "c": 9.099}, "sites": [["Cs", "4d", 0, 0.5, 0.25], ["Cu", "2a", 0, 0, 0], ["Hg", "2b", 0, 0, 0.5], ["F", "4e", 0, 0, 0.2718], ["F", "8h", 0.2162, 0.2162, 0]], "relaxed_in": "r²SCAN", "starting_structure": "a calculated one from the Open Quantum Materials Database"}, "ground_state": {"method": "r²SCAN", "program": "dft", "energy_above_hull_meV_per_atom": 0, "magnetic_order": "ferromagnetic", "kind_of_order_is_decided_in_this_method": false}, "notes_on_the_results": {"notes": ["HSE06 puts the valence top at zone-boundary point k = (0.5, 0.5, 0), so the holes' masses may differ from these.", "The gap of these bands, 1.67 eV, is well under HSE06's, 4.06, but HSE06 can overstate the gaps of such compounds, so either may be the nearer.", "The remaining notes are on the crystal's structure and ground state.", "The crystal's relaxation began in space group Fm-3m with 10 atoms in the primitive cell, and didn't keep that symmetry.", "The magnetic order is undecided, since the lowest states are too close to rank with confidence.", "Without a U, the gap in r²SCAN of a compound with moments on an open d shell can be several times too narrow."]}, "run_times": {"this_property": ["r²SCAN single point with band energies, 4 runs (10 atoms, 200 k-points, spin-polarised): from 7 s (bands at 40 k-points) to 36 s (bands at 237 k-points) on 16 vCPUs (Intel Xeon), summing to 91 s.", "r²SCAN single point with band energies (10 atoms, 200 k-points, bands at 14 k-points, spin-polarised): 23 s on 4 vCPUs (Intel Xeon).", "BoltzTraP2, band interpolation and Boltzmann transport (10 atoms, 3 bands, 251 irreducible k-points): 7 s on 4 vCPUs (AMD EPYC).", "Together these used 26 vCPU-minutes."]}}